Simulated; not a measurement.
{"formula": "Gd(OH)Se", "space_group": "P2_1/m", "property": "refractive index and optical absorption", "method": {"name": "r²SCAN by independent particles, moved to HSE06's gap, without excitons, local fields, phonons or spin–orbit coupling", "program": "dft", "known_error": "We have no test on magnets, and in our tests on 54 other crystals with direct gaps over 1.2 eV, it missed the refractive index measured below the gap by 3% on average."}, "notes": ["In a magnet one shift for all transitions is crude, and those within an ion's own shell, which colour many such crystals, are missing. r²SCAN misplaces the f levels of Gd, so the transitions from or to them are unreliable.", "The onsets share the error of HSE06's gap. In our tests on 150 semiconductors to which it gave 1 to 4 eV, HSE06 missed the measured gap by 0.3 eV on average, and was up to about 1 eV too narrow in ionic ones.", "The remaining notes are on the crystal's structure and ground state.", "The gap in r²SCAN is typically 20 to 30% too narrow, by our tests.", "r²SCAN can choose the wrong magnetic order, or give one to a crystal that really has none."], "structure": {"cell": {"a": 5.757, "b": 4.063, "c": 6.519, "beta": 114.31}, "sites": [["Gd", "2e", 0.1478, 0.25, 0.2808], ["O", "2e", 0.8297, 0.25, 0.9055], ["H", "2e", 0.6567, 0.25, 0.8959], ["Se", "2e", 0.6862, 0.25, 0.3539]], "relaxed_in": "r²SCAN", "starting_structure": "a calculated one, made by putting other elements into a structure from the Materials Project or the Crystallography Open Database and relaxing it with the learned potential PET-OMat"}, "values": {"refractive_index_at_long_wavelengths": 2.2, "electronic_permittivity": 4.82, "refractive_index_at_589_nm": 2.28, "refractive_index_at_589_nm_by_polarisation": {"perpendicular to the ab plane": 2.18, "along b": 2.21, "along a": 2.45}, "birefringence_at_long_wavelengths": 0.23, "birefringence_at_589_nm": 0.274, "abbe_number": 19, "onset_of_direct_absorption_at_1_per_μm_eV": 3.85, "onset_above_band_gap_eV": 0.72, "onset_of_direct_absorption_at_10_per_μm_eV": 4.18, "direct_absorption_at_589_nm_per_μm": 0, "efficiency_of_an_ideal_solar_cell_0.5_μm_thick_by_direct_absorption_percent": 0.1}, "ground_state": {"method": "r²SCAN", "program": "dft", "energy_above_hull_meV_per_atom": 0, "magnetic_order": "antiferromagnetic"}, "notes_on_the_results": {"notes": ["Every transition is moved up by 1.13 eV, which makes the least direct gap 3.79 eV, as in HSE06. The band gap in HSE06 is 3.12 eV, and without phonons nothing is absorbed between the two.", "The transition across r²SCAN's least direct gap is weak: its Kane energy 2|p|²/m is 0.10 eV, as a mean over polarisations. That is summed over the 4 transitions within about 0.03 eV of the lowest. The first transition at that point whose mean Kane energy is 1 eV or more lies 2.12 eV higher.", "Some polarisation reaches 1 per μm at 3.83 eV, and at 3.97 eV all of them do, a spread of 0.15 eV. The first polarisation lies at 46° from b and the last at 19° from c, 81° apart.", "Up to 11 eV, the mean ε₂, smoothed by 0.1 eV, has peaks of 4.1 at 4.6 eV and 7.2 at 6.3 eV.", "Sunlight (AM1.5G) offers 1.3 mA/cm² above the band gap of 3.12 eV, of which a film 500 nm thick on a mirror, with no reflection at its front, absorbs 0.1 by direct transitions. With only the radiative loss of a perfect absorber with that gap, a film's efficiency would be 0.1%. With so indirect a gap a real film also absorbs with a phonon's help, as silicon does, and could be far more efficient."]}, "run_times": {"this_property": ["HSE06 single point with band energies (16 atoms, 30 k-points, bands at 7 k-points, spin-polarised): 27 s on 16 vCPUs (AMD EPYC).", "r²SCAN single point with independent-particle optics (16 atoms, 144 k-points, 36-point k-mesh for the optics, 186 bands, k·p interpolation between the k-points, spin-polarised): 2.5 min on 16 vCPUs (Intel Xeon).", "r²SCAN single point with independent-particle optics (16 atoms, 144 k-points, 1 k-point for the optics, 76 empty bands, spin-polarised): 58 s on 16 vCPUs (Intel Xeon).", "Together these used 62 vCPU-minutes."]}}